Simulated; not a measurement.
{"formula": "Cs3Bi2P3S12", "space_group": "P2_1/c", "property": "band gap", "method": {"name": "HSE06, without phonons or spin–orbit coupling, but for the values that name the coupling", "program": "dft", "known_error": "In our tests on 56 compounds of Tl, Pb or Bi, HSE06 without spin–orbit coupling missed the measured gap by 0.5 eV on average, and was usually too wide."}, "notes": ["The change that spin–orbit coupling makes to the gap is from HSE06 made self-consistent with it.", "HSE06's band edges weren't searched for again with the coupling, so its gap with that may really be narrower.", "In our tests on 16 gaps under 4 eV, HSE06 with the coupling was 0.2 eV narrower than measured on average, and it can be 1 eV narrower in an ionic crystal.", "Coordinates of k are in the reciprocal axes of the conventional cell."], "caution": "The crystal's structure or ground state is in some doubt; see the notes after the results.", "values": {"band_gap_eV": 2.8, "gap_type": "indirect", "valence_top_at": "Γ", "conduction_bottom_at": "zone-boundary point k = (0.5, 0.5, 0)", "least_direct_gap_eV": 2.98, "least_direct_gap_at": "Γ", "band_gap_with_spin_orbit_eV": 2.34, "least_direct_gap_with_spin_orbit_eV": 2.44}, "structure": {"cell": {"a": 17.996, "b": 6.786, "c": 18.664, "beta": 97.58}, "sites": [["Cs", "4e", 0.1036, 0.2356, 0.4909], ["Cs", "4e", 0.2349, 0.7155, 0.6325], ["Cs", "4e", 0.376, 0.2505, 0.3103], ["Bi", "4e", 0.07, 0.7006, 0.292], ["Bi", "4e", 0.4018, 0.6861, 0.5083], ["P", "4e", 0.1209, 0.2087, 0.6977], ["P", "4e", 0.2211, 0.7439, 0.9212], ["P", "4e", 0.4625, 0.2561, 0.1075], ["S", "4e", 0.0565, 0.5238, 0.1523], ["S", "4e", 0.0646, 0.0343, 0.1657], ["S", "4e", 0.1101, 0.7384, 0.4398], ["S", "4e", 0.1168, 0.1734, 0.8078], ["S", "4e", 0.2229, 0.2133, 0.6685], ["S", "4e", 0.2181, 0.687, 0.8128], ["S", "4e", 0.2709, 0.0073, 0.9522], ["S", "4e", 0.2779, 0.5285, 0.9791], ["S", "4e", 0.4194, 0.0112, 0.1496], ["S", "4e", 0.4239, -0.0115, 0.6413], ["S", "4e", 0.4217, 0.7487, 0.3684], ["S", "4e", 0.441, 0.2276, 0.9948]], "relaxed_in": "r²SCAN+rVV10", "starting_structure": "a calculated one from the Materials Project"}, "ground_state": {"method": "r²SCAN+rVV10", "program": "dft", "energy_above_hull_meV_per_atom": 0, "band_gap_eV": 2.2, "band_gap_with_spin_orbit_eV": 1.78, "magnetic_order": "none"}, "notes_on_the_results": {"notes": ["The remaining notes are on the crystal's structure and ground state.", "The ground state's band edges weren't searched for again with spin–orbit coupling, so its gap with that may be too wide."]}, "run_times": {"this_property": ["HSE06 single point with band energies, 2 runs (80 atoms, 3 k-points): 88 s (bands at 2 k-points) and 1.9 min (bands at 3 k-points) on 32 vCPUs (Intel Xeon).", "HSE06+SOC single point with band energies (80 atoms, 3 k-points, bands at 2 k-points): 10 min on 32 vCPUs (Intel Xeon).", "Together these used 7.1 vCPU-hours."]}}